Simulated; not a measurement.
{"fragment": "CH3CH2CH2C", "formula": "C4H7", "face": "NiSi(010)", "about": "Part of a network of reactions for the thermal atomic layer deposition of NiSi on itself. The slab was cut from the crystal at rev-vdW-DF2's lattice (a = 5.156, b = 3.364, c = 5.600 Å), and is 6.7 Å thick, with its lowest 40% of atoms held and Ni and Si outermost. In rev-vdW-DF2 its surface energy is 16% above that of the lowest face that was tried, (111), at chemical potentials midway between those of the film's equilibria with its two neighbouring solids. In rev-vdW-DF2's tests of this slab with Cl, CO and an adatom, a finer k-mesh than the energies' moved an energy of adsorption by up to 0.01 eV (0.9%), a wider cell (where the site was the same) by 0.05 eV (3.9%), and more held layers by 0.03 eV (2.3%), where the percentages are of those energies' mean size. Large adsorbates in the wide cell also shift the top atoms sideways, by up to 0.5 Å, which those tests don't cover. ", "method": "Plane-wave PAW DFT. rev-vdW-DF2 made the structures and vibrations, from starts that learned potentials proposed, and r²SCAN+rVV10, optB88-vdW and RPBE are single points on those structures. optB88-vdW is close kin to rev-vdW-DF2, so their agreement shows little, and RPBE has no dispersion, so it binds large fragments too weakly. A star marks what is adsorbed. Each fragment is alone in its cell on a clean face, where a film that grows is crowded and rough. Energies are electronic, with no zero-point energy unless they say so. The slab is Ni40Si40, with its lowest 32 atoms held, in a cell of 1.16 nm² by 25 Å, with a dipole correction. Its k-mesh is 2×2 shifted for structures and 3×3 shifted for energies, which are extrapolated from a Gaussian smearing of 0.2 eV. Each energy had a search for lower electronic states. rev-vdW-DF2's also tested for a magnet, and the other methods have spin only where it found one. Free molecules and solids were relaxed in rev-vdW-DF2 too, in cells and meshes of their own, and each method has one cutoff for them and the slab. Atoms count as bonded within 1.22 times the sum of their covalent radii plus 0.1 Å, and hollows of different stacking aren't told apart. Wavenumbers are with the slab held still, so by the reduced mass the stretch of a bond to one of its atoms is too low, by up to about half where that atom is much the lighter.", "search": "The learned potential PET-MAD relaxed 112 starts, which were made by docking it at random sites. It then tried 64 changes to the lowest. Another learned potential relaxed 144 more starts. DFT relaxed 5 of the proposed structures.", "known_errors": ["Against 9 binding energies of H, O and small molecules on Ru, Rh and Ir, derived from measurements, the mean absolute error was 0.33 eV (29% of the mean size) in rev-vdW-DF2, 0.49 (43%) in r²SCAN+rVV10, 0.33 (29%) in optB88-vdW and 0.29 (25%) in RPBE. In rev-vdW-DF2, all of them were too strong. RPBE's error is mostly that of NH₃ and two alkanes, which it binds too weakly or not at all. In rev-vdW-DF2, 7 differences between them of over 0.2 eV (0.61 on average) were 25% off, and 100% had the right sign. So rev-vdW-DF2 missed our pass mark (0.2 eV and 25%, with differences under 50% off and 85% right in sign). Trends between faces are barely tested. No measured case had a halogen, a precursor or a large ligand, or was on Mo or a compound.", "A random 75 early fragments were searched again, about three times as hard and from another seed. In rev-vdW-DF2 that found a state over 0.1 eV lower (3% of a mean formation energy) in 6 of them, by at most 0.8 eV. The larger ones among them had had about 50 to 65 starts on PET-MAD, where later ones have 112."], "first_starts_that_became_something_else_on_PET-MAD": {"CH3CH2CHCH*": 2, "CH3CH2CCH* + H*": 1, "CH3CH2CHC* + H*": 1}, "formation_energy_eV": {"reaction": "4 CH4(g) → CH3CH2CH2C* + 4.5 H2(g)", "rev-vdW-DF2": 2.51, "r²SCAN+rVV10": 2.75, "optB88-vdW": 2.46, "RPBE": 3.71, "range": "1.25 eV, 44% of their mean size (0.29 eV without RPBE)", "signs": "agree"}, "in_rev-vdW-DF2": {"bonded": "C to 1 Ni and 2 Si", "bonds_to_the_slab_Å": {"C1–Si(s)": [1.86, 1.9], "C1–Ni(s)": [2.15]}, "own_bonds_Å": {"C1–C2": 1.52, "C2–C5": 1.54, "C5–C8": 1.52}, "bader_charge_e": -1.46, "bader_charges_e": {"C1": -1.53, "C2": 0.06, "C5": 0.06, "C8": 0.02}, "work_function_eV": {"clean": 5.01, "with_it": 4.69}, "d_band_centre_of_the_bonded_atoms_when_clean_eV": -1.77, "largest_move_of_a_slab_atom_Å": 0.2, "wavenumbers_cm-1": "40 62 103 134 199 266 347 369 488 627 753 834 871 977 1039 1057 1077 1202 1230 1285 1316 1357 1415 1424 1438 1443 2893 2905 2916 2931 2948 2977 3003", "poses_and_their_eV_above_it_on_the_structures_mesh": [["C to 1 Ni and 2 Si", 0.0], ["C to 1 Ni and 2 Si", 0.04], ["C to 1 Ni and 2 Si", 0.08], ["C to 1 Ni and 2 Si", 0.13]], "structure_Å": "C1 0.00 0.00 0.98; C2 -0.29 0.31 2.44; H3 -0.58 1.37 2.55; H4 -1.16 -0.29 2.79; C5 0.91 0.03 3.36; H6 1.75 0.68 3.05; H7 0.64 0.34 4.38; C8 1.37 -1.43 3.37; H9 1.77 -1.73 2.39; H10 0.53 -2.10 3.62; H11 2.16 -1.59 4.12; Si(s) 1.38 0.89 0.03; Si(s) -0.39 -1.59 0.10; Ni(s) -1.85 0.17 -0.09"}, "run_times": ["a search for a fragment's poses with the learned potential PET-MAD (91 atoms): 755 s on 16 vCPUs (Intel Xeon).", "relaxations with a learned potential, and not DFT (91 atoms): 20 s on one shared H100.", "rev-vdW-DF2 relaxation of a slab, 6 runs (80 to 91 atoms): 40 to 401 s each on 16 vCPUs (AMD EPYC, Intel Xeon).", "rev-vdW-DF2 single point on a slab, with a search for lower electronic states, 3 runs (80 to 91 atoms): 38 to 623 s each on 16 vCPUs (Intel Xeon).", "r²SCAN+rVV10 single point on a slab, with a search for lower electronic states, 2 runs (80 to 91 atoms): 140 to 477 s each on 16 vCPUs (AMD EPYC, Intel Xeon).", "optB88-vdW single point on a slab, with a search for lower electronic states, 2 runs (80 to 91 atoms): 35 to 162 s each on 16 vCPUs (AMD EPYC, Intel Xeon).", "RPBE single point on a slab, with a search for lower electronic states, 2 runs (80 to 91 atoms): 28 to 88 s each on 16 vCPUs (AMD EPYC).", "rev-vdW-DF2 force constants of an adsorbate by finite differences in the DFT code, 2 runs (91 atoms): 559 to 716 s each on 16 vCPUs (AMD EPYC)."]}